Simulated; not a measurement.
{"formula": "Sr2MgAu4Sn3", "space_group": "P-4m2", "property": "Mössbauer parameters", "of": {"nucleus": "119Sn"}, "method": {"name": "r²SCAN", "program": "dft", "known_error": "In our tests its isomer shifts missed 27 measured ones by 0.12 mm/s on average, and its splittings were typically a quarter off, and too large for tin(II)."}, "notes": ["The parameters are for atoms at rest. Velocities are for the γ ray of 23.87 keV. The splitting has the sign of eQVzz, for the excited level's tabulated quadrupole moment Q of −132 mb (Stone, IAEA, INDC(NDS)-0833, 2021). A site's number counts its element's sites in the structure's order.", "The isomer shift is against CaSnO₃ or SnO₂, from the density at the nucleus by a straight line that is fitted to the measured shifts of 27 sites. How well it ranks similar crystals hasn't been tested.", "Spin–orbit coupling is left out, which can move the gradients at and beside Au and Sn. In our tests it moved some heavy elements' by next to nothing, and Bi's in Bi₂Se₃ by over half."], "structure": {"cell": {"a": 4.678, "c": 11.25}, "sites": [["Sr", "2g", 0, 0.5, 0.262], ["Mg", "1a", 0, 0, 0], ["Au", "1c", 0.5, 0.5, 0.5], ["Au", "1d", 0, 0, 0.5], ["Au", "2g", 0, 0.5, 0.8704], ["Sn", "1b", 0.5, 0.5, 0], ["Sn", "2g", 0, 0.5, 0.6315]], "relaxed_in": "r²SCAN", "starting_structure": "a calculated one from the Alexandria database"}, "values": {"sites": {"Sn1": {"isomer_shift_mm_per_s": 1.76, "quadrupole_splitting_mm_per_s": -0.14, "Vzz_1e21_V_per_m2": 1.64, "asymmetry": 0, "Vzz_axis": "along c"}, "Sn2": {"isomer_shift_mm_per_s": 1.88, "quadrupole_splitting_mm_per_s": -0.18, "Vzz_1e21_V_per_m2": 2.16, "asymmetry": 0.1, "Vzz_axis": "along c (towards a neighbouring Au)"}}, "mean_isomer_shift_mm_per_s": 1.84}, "ground_state": {"method": "r²SCAN", "program": "dft", "energy_above_hull_meV_per_atom": 21, "magnetic_order": "none"}, "notes_on_the_results": {"notes": ["At Sn1, a coarser mesh of k-points changes the quadrupole splitting by 0.03 mm/s.", "At Sn2, a coarser mesh of k-points changes the quadrupole splitting by 0.02 mm/s.", "By Löwdin's projections, Sn1's valence shell holds 1.53 s and 3.38 p electrons, of which the p orbital along the axis of Vzz holds 1.06 electrons, and the two across it 1.16 each on average; Sn2's valence shell holds 1.47 s and 3.09 p electrons, of which the p orbital along the axis of Vzz holds 0.99 electrons, and the two across it 1.05 each on average. These counts move charge from anions to cations, so they compare only between sites with like neighbours, and to about 0.03 electron. In our tests an imbalance of under 0.2 electron followed the gradient poorly. In a few test crystals an s electron was worth about +3.6 mm/s of shift, and a p electron −0.4."]}, "run_times": {"this_property": ["r²SCAN single point with electric field gradients, 2 runs (10 atoms): 20 s (768 k-points) and 27 s (1,620 k-points) on 16 vCPUs (AMD EPYC).", "r²SCAN single point (10 atoms, 384 k-points): 42 s on 4 vCPUs (AMD EPYC).", "Together these used 15 vCPU-minutes."]}}